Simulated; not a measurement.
{"formula": "ScAl2Ge", "space_group": "I4/mmm", "property": "electric field gradients and quadrupole couplings", "method": {"name": "r²SCAN", "program": "dft", "known_error": "In our tests on 74 crystals, 83 quadrupole couplings of various elements lay typically 10% from the measured ones, and within 25% four times in five, though small ones can be far off."}, "notes": ["The gradients are for atoms at rest. Vzz is the tensor's principal value of largest size. A coupling is the size of eQVzz/h, for the isotope's tabulated quadrupole moment Q (Stone, IAEA, INDC(NDS)-0833, 2021)."], "caution": "Some of these results are doubtful; see the notes after them.", "structure": {"cell": {"a": 3.877, "c": 9.22}, "sites": [["Sc", "2a", 0, 0, 0], ["Al", "4d", 0, 0.5, 0.25], ["Ge", "2b", 0, 0, 0.5]], "relaxed_in": "r²SCAN", "starting_structure": "a calculated one from the Alexandria database"}, "values": {"sites": {"Sc": {"Vzz_1e21_V_per_m2": -0.84, "asymmetry": 0.0, "isotope": "45Sc", "quadrupole_coupling_size_MHz": 4.46, "highest_NQR_line_MHz": 0.956}, "Al": {"Vzz_1e21_V_per_m2": 0.27, "asymmetry": 0.0, "Vzz_axis": "along c", "isotope": "27Al", "quadrupole_coupling_size_MHz": 0.971, "highest_NQR_line_MHz": 0.291}, "Ge": {"Vzz_1e21_V_per_m2": 16.9, "asymmetry": 0.0, "isotope": "73Ge", "quadrupole_coupling_size_MHz": 80.2, "highest_NQR_line_MHz": 13.4}}}, "ground_state": {"method": "r²SCAN", "program": "dft", "energy_above_hull_meV_per_atom": 44, "magnetic_order": "none"}, "notes_on_the_results": {"notes": ["By Löwdin's projections, Al's p orbital along the axis of Vzz holds 0.75 electrons, and the two across it 0.72 each on average. These counts move charge from anions to cations, so they compare only between sites with like neighbours, and to about 0.03 electron. In our tests an imbalance of under 0.2 electron followed the gradient poorly.", "At Sc and Ge, a coarser mesh of k-points may change the gradient by up to a quarter, or by 0.04 × 10²¹ V/m² where it is small."]}, "run_times": {"this_property": ["r²SCAN single point with electric field gradients (4 atoms, 15,552 k-points): 12 s on 16 vCPUs (AMD EPYC).", "r²SCAN single point with electric field gradients (4 atoms, 5,400 k-points): 15 s on 4 vCPUs (AMD EPYC).", "r²SCAN single point (4 atoms, 3,200 k-points): 16 s on 4 vCPUs (AMD EPYC).", "Together these used 5.3 vCPU-minutes."]}}